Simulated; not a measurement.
{"formula": "Rb2IrBr2F4", "space_group": "I4/mmm", "property": "electric field gradients and quadrupole couplings", "method": {"name": "r²SCAN", "program": "dft", "known_error": "These runs use the DFT code's usual PAW data, as the ground state did."}, "notes": ["The gradients are for atoms at rest. Vzz is the tensor's principal value of largest size. A coupling is the size of eQVzz/h, for the isotope's tabulated quadrupole moment Q (Stone, IAEA, INDC(NDS)-0833, 2021).", "Spin–orbit coupling is left out, which can move the gradients at and beside Ir. In our tests it moved some heavy elements' by next to nothing, and Bi's in Bi₂Se₃ by over half.", "The gradients are those of the magnetic state, whose order, uneven filling of the orbitals or slight distortion can give a site a gradient or an asymmetry that the structure's symmetry forbids. Where it makes a site's atoms differ, the largest is given. An NQR line leaves out the hyperfine field of that order, which would split it.", "The gradient at Ir depends on how its open d shell is filled, which spin–orbit coupling, left out here, can change. In our tests on four salts of Fe with nearly degenerate d orbitals, the splittings were mostly 1.6 to 3 times too large.", "The remaining notes are on the crystal's structure and ground state.", "The magnetic orders were compared without spin–orbit coupling, which is strong on Ir, and can change which is lowest.", "r²SCAN can choose the wrong magnetic order, or give one to a crystal that really has none."], "caution": "The crystal's structure or ground state is in some doubt; see the notes after the results.", "structure": {"cell": {"a": 6.899, "c": 8.601}, "sites": [["Rb", "4d", 0, 0.5, 0.25], ["Ir", "2a", 0, 0, 0], ["Br", "4e", 0, 0, 0.2888], ["F", "8h", 0.1985, 0.1985, 0]], "relaxed_in": "r²SCAN", "starting_structure": "a calculated one from the Alexandria database"}, "values": {"sites": {"Rb": {"Vzz_1e21_V_per_m2": 4.11, "asymmetry": 0.0, "isotope": "87Rb", "quadrupole_coupling_size_MHz": 13.3, "highest_NQR_line_MHz": 6.63}, "Ir": {"Vzz_1e21_V_per_m2": -41.2, "asymmetry": 0.0, "Vzz_axis": "along c", "isotope": "191Ir", "quadrupole_coupling_size_MHz": 814, "highest_NQR_line_MHz": 407}, "Br": {"Vzz_1e21_V_per_m2": 44.4, "asymmetry": 0.0, "isotope": "79Br", "quadrupole_coupling_size_MHz": 331, "highest_NQR_line_MHz": 166}, "F": {"Vzz_1e21_V_per_m2": 15.8, "asymmetry": 0.55}}}, "ground_state": {"method": "r²SCAN", "program": "dft", "energy_above_hull_meV_per_atom": 30, "magnetic_order": "ferromagnetic", "kind_of_order_is_decided_in_this_method": false}, "notes_on_the_results": {"notes": ["By Löwdin's projections in the DFT code, Ir's d orbitals hold 6.97 electrons, and dxy + dx²−y² − (dxz + dyz)/2 − dz² is −0.91, with z along the axis of Vzz. These counts move charge from anions to cations, so they compare only between sites with like neighbours, and to about 0.03 electron. A positive imbalance makes Vzz more positive, but uneven p orbitals, which aren't counted, often outweigh it.", "The gradient at Ir is less sure than the known error says.", "The remaining notes are on the crystal's structure and ground state.", "The magnetic order is undecided, since the lowest states are too close to rank with confidence.", "The gap depends on the order: in r²SCAN and on the same k-points, another state, with opposed spins and no net moment, has a gap that is 0.06 eV wider.", "Without a U, the gap in r²SCAN of a compound with moments on an open d shell can be several times too narrow.", "We don't give the band gap with spin–orbit coupling, which is in doubt."]}, "run_times": {"this_property": ["r²SCAN single point with electric field gradients (9 atoms, 192 k-points, spin-polarised): 3.4 min on 4 vCPUs (Intel Xeon).", "r²SCAN single point (9 atoms, 192 k-points, spin-polarised): 39 s on 4 vCPUs (Intel Xeon).", "Together these used 16 vCPU-minutes."]}}